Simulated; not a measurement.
{"formula": "SbSe", "space_group": "C2/m", "property": "Mössbauer parameters", "of": {"nucleus": "121Sb"}, "method": {"name": "r²SCAN+rVV10", "program": "dft", "known_error": "In our tests its isomer shifts missed 16 measured ones by 0.5 mm/s on average, and its quadrupole couplings missed 83 measured ones of various elements, three of them Sb's, by 10% in the median."}, "notes": ["The parameters are for atoms at rest. Velocities are for the γ ray of 37.13 keV. The coupling is eQVzz, for the ground level's tabulated quadrupole moment Q of −543 mb (Stone, IAEA, INDC(NDS)-0833, 2021).", "The isomer shift is against InSb, from the density at the nucleus by a straight line that is fitted to the measured shifts of 16 sites. In our tests that line put InSb itself at +0.47 mm/s, and not at zero. How well it ranks similar crystals hasn't been tested.", "Spin–orbit coupling is left out, which can move the gradients at and beside Sb. In our tests it moved some heavy elements' by next to nothing, and Bi's in Bi₂Se₃ by over half."], "caution": "The crystal's structure or ground state is in some doubt; see the notes after the results.", "structure": {"cell": {"a": 14.221, "b": 3.942, "c": 4.248, "beta": 97.05}, "sites": [["Sb", "4i", 0.1016, 0, 0.1062], ["Se", "4i", 0.3615, 0, 0.2785]], "relaxed_in": "r²SCAN+rVV10", "starting_structure": "a calculated one from the Alexandria database"}, "values": {"sites": {"Sb": {"isomer_shift_mm_per_s": -4.35, "quadrupole_coupling_mm_per_s": 11.57, "Vzz_1e21_V_per_m2": -26.4, "asymmetry": 0.46, "Vzz_axis": "at 84° to its shortest bond (to Se)"}}}, "ground_state": {"method": "r²SCAN+rVV10", "program": "dft", "energy_above_hull_meV_per_atom": 90, "magnetic_order": "none"}, "notes_on_the_results": {"notes": ["By Löwdin's projections, Sb's valence shell holds 1.84 s and 2.76 p electrons, of which the p orbital along the axis of Vzz holds 1.09 electrons, and the two across it 0.83 each on average. These counts move charge from anions to cations, so they compare only between sites with like neighbours, and to about 0.03 electron. In our tests such counts followed large changes of a gradient, but not always those of about 10%. In a few test crystals an s electron was worth about −19 mm/s of shift, and a p electron +1.", "The remaining notes are on the crystal's structure and ground state.", "Another structure of this formula, one built by analogy with a form of BiSe, in space group P-3m1, whose strongest bonds, judged by their lengths, form layers, lies 68 meV per atom below the crystal."]}, "run_times": {"this_property": ["r²SCAN+rVV10 single point with electric field gradients, 2 runs (4 atoms): 25 s (3,600 k-points) and 42 s (8,640 k-points) on 16 vCPUs (AMD EPYC).", "r²SCAN+rVV10 single point (4 atoms, 2,000 k-points): 17 s on 16 vCPUs (AMD EPYC).", "Together these used 22 vCPU-minutes."]}}